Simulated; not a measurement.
{"formula": "CaPt2Si", "space_group": "P6_222", "property": "electric field gradients and quadrupole couplings", "method": {"name": "r²SCAN", "program": "dft", "known_error": "These runs use's own PAW data, which differ from the ground state's."}, "notes": ["The gradients are for atoms at rest. Vzz is the tensor's principal value of largest size. A coupling is the size of eQVzz/h, for the isotope's tabulated quadrupole moment Q (Stone, IAEA, INDC(NDS)-0833, 2021).", "Spin–orbit coupling is left out, which can move the gradients at and beside Pt. In our tests it moved some heavy elements' by next to nothing, and Bi's in Bi₂Se₃ by over half.", "We haven't compared a gradient at Pt with measurement, so the known error doesn't cover it."], "caution": "Some of these results are doubtful; see the notes after them.", "structure": {"cell": {"a": 6.084, "c": 7.22}, "sites": [["Ca", "3c", 0.5, 0, 0], ["Pt", "6i", 0.1297, 0.2594, 0], ["Si", "3d", 0.5, 0, 0.5]], "relaxed_in": "r²SCAN", "starting_structure": "a calculated one, made by putting other elements into a structure from the Materials Project or the Crystallography Open Database and relaxing it with the learned potential PET-OMat"}, "values": {"sites": {"Ca": {"Vzz_1e21_V_per_m2": 2.84, "asymmetry": 0.53, "isotope": "43Ca", "quadrupole_coupling_size_MHz": 2.8, "highest_NQR_line_MHz": 0.583}, "Pt": {"Vzz_1e21_V_per_m2": 26.6, "asymmetry": 0.56, "Vzz_axis": "at 71° to its shortest bond (to Si)"}, "Si": {"Vzz_1e21_V_per_m2": -4.93, "asymmetry": 0.6}}}, "ground_state": {"method": "r²SCAN", "program": "dft", "energy_above_hull_meV_per_atom": 12, "magnetic_order": "none"}, "notes_on_the_results": {"notes": ["By Löwdin's projections in the DFT code, Pt's d orbitals hold 9.04 electrons, and dxy + dx²−y² − (dxz + dyz)/2 − dz² is −0.21, with z along the axis of Vzz. These counts move charge from anions to cations, so they compare only between sites with like neighbours, and to about 0.03 electron. A positive imbalance makes Vzz more positive, but uneven p orbitals, which aren't counted, often outweigh it.", "The gradient at Pt is what is left of large parts that cancel.", "At Ca and Si, a coarser mesh of k-points may change the gradient by up to a quarter, or by 0.04 × 10²¹ V/m² where it is small.", "The remaining notes are on the crystal's structure and ground state.", "The crystal lies 12 meV per atom above another structure of this formula, one from our own calculations in space group Cmcm."]}, "run_times": {"this_property": ["r²SCAN single point with electric field gradients (12 atoms, 1,089 k-points): 45 s on 4 vCPUs (Intel Xeon).", "r²SCAN single point with electric field gradients on a coarser k-mesh as a check (12 atoms, 448 k-points): 18 s on 4 vCPUs (Intel Xeon).", "r²SCAN single point (12 atoms, 448 k-points): 29 s on 4 vCPUs (AMD EPYC).", "Together these used 6.1 vCPU-minutes."]}}